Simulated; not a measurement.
{"formula": "Sr2Ni7", "space_group": "R-3m", "property": "orbital make-up of the electronic states", "method": {"name": "r²SCAN, with Löwdin's projections of the states", "program": "our DFT code", "known_error": "In our tests on 61 crystals, our DFT code and VASP agreed within 0.05 eV on a centre and 1 point on a share nine times in ten, but another choice of orbitals often changes a share by 10 to 60% of itself, and typically moves a centre by 0.1 eV, or by 0.3 for an early metal's d and 0.7 for a metal's p."}, "notes": ["Our DFT code projects the states on free atoms' orbitals, made orthogonal by Löwdin's method, and our own script averages over energy, so counts and shares are approximate.", "A shell's centre is the mean energy of the middle 80% of its filled states, over all its element's atoms, and its marks are the means around their 10% and 90% points. Its count includes its share of the bonds, so a formally empty shell has one too.", "Energies are from the Fermi level, and states are counted down to −12 eV. A shell may have gaps between its marks, so its centre is a mean and needn't be a level. Weight in a distant band can pull a mark far out, and the centre too.", "Densities of states are of both spins, and are converged to about 5%, except beside narrow peaks and in dips. Those at the Fermi level are averaged over about 0.1 eV, so beside a steep edge they take in its tail.", "The rest of the states lies in shells that aren't named, such as most elements' outer s, or in no orbital, as between the atoms. Most metals' empty p shells aren't projected on, so their neighbours' counts and shares take in part of that weight.", "The empty d shell of Sr is projected on for the shares, and not for the counts.", "The d shell of Sr is wide enough to take in part of the neighbours' states, so its weight at the Fermi level can be too high.", "The remaining notes are on the crystal's structure and ground state.", "r²SCAN can give a metal moments that are too large, or that the real one lacks, and can choose the wrong order."], "caution": "The crystal's structure or ground state is in some doubt; see the notes after the results.", "values": {"filled_shells": {"Ni 3d": {"electrons_per_atom": 8.9, "centre_eV": -1.76, "lower_mark_eV": -3.2, "upper_mark_eV": -0.6}}, "states_at_the_fermi_level_per_eV_per_atom": 0.73, "mean_states_per_eV_per_atom_in_ranges_from_the_fermi_level": {"−1.5 to 0 eV": 2.15, "−0.3 to 0 eV": 0.9, "0 to 0.3 eV": 0.76, "0 to 1.5 eV": 0.53}, "shares_at_the_fermi_level_percent": {"Ni 3d": 80, "Sr 4d": 6, "the rest": 14}, "states_at_the_fermi_level_per_eV_per_atom_of_its_element": {"Sr 4d": 0.19, "Ni 3d": 0.75}}, "structure": {"cell": {"a": 5.083, "c": 36.136}, "sites": [["Sr", "6c", 0, 0, 0.3521], ["Sr", "6c", 0, 0, 0.449], ["Ni", "3a", 0, 0, 0], ["Ni", "6c", 0, 0, 0.1134], ["Ni", "6c", 0, 0, 0.2213], ["Ni", "9d", 0.5, 0, 0.5], ["Ni", "18h", 0.164, 0.836, 0.94]], "relaxed_in": "r²SCAN", "starting_structure": "a calculated one from the Alexandria database"}, "ground_state": {"method": "r²SCAN", "program": "our DFT code", "energy_above_hull_meV_per_atom": 64, "magnetic_order": "ferromagnetic", "kind_of_order_is_decided_in_this_method": false}, "notes_on_the_results": {"notes": ["Within 1.5 eV of the Fermi level the density of states, per eV and atom and averaged over about 0.1 eV, is highest (3.19) at −1.15 eV. Within 1.5 eV of the Fermi level it is lowest (0.35) at +0.85 eV.", "The remaining notes are on the crystal's structure and ground state.", "The magnetic order is undecided, since the lowest states are too close to rank with confidence."]}, "run_times": {"this_property": ["Our DFT code, r²SCAN single point with density of states, 2 runs (18 atoms, 8×8×8 k-mesh, 15×15×15 k-mesh for the density of states, spin-polarised): 6.3 to 8.1 min each on 16 vCPUs (Intel Xeon).", "Of these, the runs added for the analysis of the shells (methods run: r²SCAN) used 1.7 vCPU-hours.", "Of these, the runs added for the analysis of the Fermi level (methods run: r²SCAN) used 2.2 vCPU-hours.", "A calculation may also rest on runs that weren't added for it."]}}